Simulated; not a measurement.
{"step": "CuI* + H* → Cu* + HI*", "face": "Cu(111)", "about": "Part of a network of reactions for the thermal atomic layer deposition of Cu on itself. The slab was cut from the crystal at rev-vdW-DF2's lattice (a = 3.608 Å), and is 6.2 Å thick, with its lowest 50% of atoms held. In rev-vdW-DF2's tests of this slab with Cl, CO and an adatom, a finer k-mesh than the energies' moved an energy of adsorption by up to 0.02 eV (1.4%), a wider cell (where the site was the same) by 0.03 eV (2.2%), and more held layers by 0.04 eV (3.0%), where the percentages are of those energies' mean size.", "method": "Plane-wave PAW DFT in our DFT code. rev-vdW-DF2 made the structures and vibrations, from starts that learned potentials proposed, and r²SCAN+rVV10, optB88-vdW and RPBE are single points on those structures. optB88-vdW is close kin to rev-vdW-DF2, so their agreement shows little, and RPBE has no dispersion, so it binds large fragments too weakly. A star marks what is adsorbed. Each fragment is alone in its cell on a clean face, where a film that grows is crowded and rough. Energies are electronic, with no zero-point energy unless they say so. The slab is Cu64, with its lowest 32 atoms held, in a cell of 0.90 nm² by 22.5 Å, with a dipole correction. Its k-mesh is 2×2 shifted for structures and 4×4 shifted for energies, which are extrapolated from a Gaussian smearing of 0.2 eV. Each energy had a search for lower electronic states. rev-vdW-DF2's also tested for a magnet, and the other methods have spin only where it found one. Wavenumbers are with the slab held still, so by the reduced mass the stretch of a bond to one of its atoms is too low, by up to about half where that atom is much the lighter. Reactants and products are each at their lowest found, and apart, from runs that aren't among those timed here. For a metal complex that any cycle doses, a whole silane, H2, O2, O3 and N2O, that is only among the forms in which it lands from the gas. Atoms count as bonded within 1.22 times the sum of their covalent radii plus 0.1 Å, and hollows of different stacking aren't told apart.", "search": "The learned potential PET-MAD began 36 scans and 80 guesses with the bonds half made, and refined the lowest. DFT tried 1 of the lowest paths, and a lower one may exist. Moves between sites and conformers are taken to be faster than the step. One calculator jumped between all these structures, which is the likely cause of any warning on its trajectory's energy.", "known_errors": ["Against 15 barriers of small molecules on Ru, Rh, Ir and NiAl, derived from measurements (three are those of functionals that match molecular beams, one of them RPBE), the mean absolute error was 0.41 eV (46% of the mean size) in rev-vdW-DF2, 0.50 (55%) in r²SCAN+rVV10, 0.35 (39%) in optB88-vdW and 0.16 (18%) in RPBE. On average rev-vdW-DF2 put the 7 from the gas 0.56 eV (77%) too low, the 5 splittings on the surface 0.29 eV (31%) too low and the 3 recombinations 0.28 eV (22%) too high. In rev-vdW-DF2, 29 differences between them of over 0.2 eV (0.87 on average) were 58% off, and 86% had the right sign. So rev-vdW-DF2 missed our pass mark (0.2 eV and 25%, with differences under 50% off and 85% right in sign). RPBE met it. Trends between faces are barely tested. No measured case had a halogen, a precursor or a large ligand, or was on Mo or a silicide.", "In all 26 whole reactions that were checked against tabulated enthalpies (of metal halides, carbonyls and RuO₄), all four methods put the way from the gaseous precursor to the film too far uphill, by a mean 1.6 to 1.9 eV a molecule (47% to 57% of the mean size). Their spread doesn't show this error, and how it's shared among the steps is unknown.", "A random 162 steps were searched again on PET-MAD alone, about three times as hard and from another seed. In rev-vdW-DF2 its top was over 0.1 eV lower (about 14% of a typical barrier) in 24, and that much higher in 11. Only 10 of the lower ones were converged saddles that lead to the products, and those were at most 0.5 eV lower.", "As a test of the program alone, VASP made r²SCAN+rVV10 single points on the same structures for 1099 steps of smaller fragments without spin. Its barriers differed from our DFT code's by a mean 0.004 eV (0.6% of their mean size), and by at most 0.03."], "outcome": "On the lowest proposed path DFT found no saddle, and its products relaxed straight back to the reactants. The path may rise further, so the barrier is a lower bound for it. The top is no stationary point: DFT relaxed it with its reacting coordinates held where PET-MAD's path was highest, and with springs on any other bond within the adsorbate that was about to part.", "reaction_energy_eV": {"rev-vdW-DF2": 1.63, "r²SCAN+rVV10": 1.99, "optB88-vdW": 1.58, "RPBE": 1.48, "range": "0.51 eV, 31% of their mean size (0.41 eV without RPBE)", "signs": "agree"}, "in_rev-vdW-DF2": {"apart": {"CuI*": "Cu to 3 Cu; I to 2 Cu", "H*": "H to 3 Cu", "Cu*": "Cu to 3 Cu", "HI*": "I to 1 Cu"}, "along_the_path": {"before": {"eV_against_the_top_on_the_structures_mesh": -1.58, "parting_Cu1–I2_Å": 2.59, "forming_I2–H3_Å": 3.95, "bonded": "Cu to 3 Cu; I to 2 Cu; H to 3 Cu"}, "top": {"eV_against_the_top_on_the_structures_mesh": 0.0, "parting_Cu1–I2_Å": 4.47, "forming_I2–H3_Å": 1.68, "bonded": "Cu to 3 Cu"}}, "at_the_top": {"bonds_to_the_slab_Å": {"Cu1–Cu(s)": [2.38, 2.38, 2.39]}, "own_bonds_Å": {"I2–H3": 1.68}, "bader_charge_e": -0.07, "bader_charges_e": {"Cu1": 0.02, "I2": -0.03, "H3": -0.06}, "work_function_eV": {"clean": 5.02, "with_it": 4.62}, "d_band_centre_of_the_bonded_atoms_when_clean_eV": -2.44, "largest_move_of_a_slab_atom_Å": 0.03, "wavenumbers_cm-1": "340i 244i 11 11 19 84 87 179 1504", "structure_Å": "Cu1 0.00 0.00 1.84; I2 -3.98 -1.70 2.98; H3 -4.54 -2.57 1.65; Cu(s) 1.29 0.76 -0.01; Cu(s) -0.01 -1.50 -0.01; Cu(s) -1.30 0.77 -0.01"}}, "notes": ["In r²SCAN+rVV10 the top lies below the reactants or the products, so the barrier is only the rise to the higher of those."], "run_times": ["a search for a fragment's poses with the learned potential PET-MAD (66 atoms): 137 s on 16 vCPUs (AMD EPYC).", "a search for a step's saddles with the learned potential PET-MAD (67 atoms): 820 s on 16 vCPUs (Intel Xeon).", "rev-vdW-DF2 search for a saddle and its ends in our DFT code, with the learned potential PET-MAD choosing the steps (67 atoms): 1,200 s on 16 vCPUs (Intel Xeon).", "rev-vdW-DF2 relaxation of a slab in our DFT code (64 atoms): 33 s on 16 vCPUs (AMD EPYC).", "rev-vdW-DF2 single point on a slab in our DFT code, with a search for lower electronic states, 3 runs (64 to 67 atoms): 61 to 379 s each on 16 vCPUs (AMD EPYC, Intel Xeon).", "r²SCAN+rVV10 single point on a slab in our DFT code, with a search for lower electronic states, 2 runs (64 to 67 atoms): 156 to 628 s each on 16 vCPUs (AMD EPYC, Intel Xeon).", "optB88-vdW single point on a slab in our DFT code, with a search for lower electronic states, 2 runs (64 to 67 atoms): 51 to 110 s each on 16 vCPUs (AMD EPYC, Intel Xeon).", "RPBE single point on a slab in our DFT code, with a search for lower electronic states, 2 runs (64 to 67 atoms): 42 to 81 s each on 16 vCPUs (AMD EPYC, Intel Xeon).", "rev-vdW-DF2 force constants of an adsorbate by finite differences in our DFT code (67 atoms): 227 s on 16 vCPUs (AMD EPYC)."]}